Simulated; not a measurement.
{"formula": "Ca3Ir4Ge4", "space_group": "Immm", "property": "relaxed structure and formation energy", "method": {"name": "r²SCAN", "program": "our DFT code", "known_error": "On alloys and other crystals with few anions or none in our tests, it missed measured formation enthalpies by 0.05 eV per atom and volumes by 1.5% on average. Its competing phases and elements may have used any of our builds. Put on one zero, their energies agreed within 0.13 meV per atom in nine of ten, but about one magnetic run in fifty ended in another state."}, "notes": ["A learned potential took the relaxation's first steps, and DFT finished it. No distortion of lower symmetry was looked for, except any that an order of spins or orbitals brings, so the crystal may be unstable against one.", "The values with spin–orbit coupling rest on a further run, with no atom moved. All the others leave it out. In our tests on six compounds, our DFT code and VASP differed by 0.01 eV per atom on average in the coupling's effect on the formation energy.", "The hull is built from a list of measured and predicted phases of these elements, in the same method. Most of those were relaxed by a learned potential and then loosely by DFT, which in a few left the potential's cell as it was.", "In our tests the cohesive energies of 22 transition metals missed by 0.4 eV per atom on average, and a compound carries its elements' errors in proportion.", "The states at the Fermi level are averaged over about 0.1 eV.", "A label such as Ca1 counts that element's sites, in the structure's order.", "The formation energy is relative to fcc Ca, fcc Ir and diamond Ge."], "values": {"formation_energy_eV_per_atom": -0.703, "energy_above_hull_meV_per_atom": 44, "cohesive_energy_eV_per_atom": 5.27, "band_gap_eV": 0.0, "states_at_fermi_level_per_eV_per_atom": 0.39, "unenhanced_sommerfeld_coefficient_mJ_per_K2_per_mol_of_atoms": 0.92, "density_g_per_cm3": 9.1, "volume_Å3_per_atom": 19.58, "magnetic_order": "none", "formation_energy_with_spin_orbit_eV_per_atom": -0.684, "band_gap_with_spin_orbit_eV": 0.0, "states_at_fermi_level_with_spin_orbit_per_eV_per_atom": 0.4, "dimensions_of_bonding": 3, "is_polar": false, "nearest_neighbours_Å": {"Ir–Ge": 2.39, "Ca–Ir": 3.16, "Ca–Ge": 3.18}, "neighbours": {"Ca1": "8 Ge at 3.20 Å and 4 Ir at 3.26 Å", "Ca2": "8 Ir (4 at 3.16, 2 at 3.30 and 2 at 3.36 Å) and 6 Ge (2 at 3.18 and 4 at 3.20 Å)", "Ir1": "4 Ge (2 at 2.45 and 2 at 2.48 Å), 4 Ir at 2.93 Å and 4 Ca (2 at 3.30 and 2 at 3.36 Å)", "Ir2": "3 Ge (2 at 2.39 and 1 at 2.44 Å) and 6 Ca (4 at 3.16 and 2 at 3.26 Å)", "Ge1": "2 Ir at 2.39 Å, 1 Ge at 2.54 Å and 6 Ca (2 at 3.18 and 4 at 3.20 Å)", "Ge2": "5 Ir (1 at 2.44, 2 at 2.45 and 2 at 2.48 Å) and 4 Ca at 3.20 Å"}, "lowest_mixture_of_other_formulas": [{"formula": "CaIr2Ge2", "space_group": "I4/mmm", "share_of_atoms": 0.682, "formation_energy_eV_per_atom": -0.736, "structure_is_from": "the Materials Project"}, {"formula": "Ca3Ir2Ge2", "space_group": "Pbcm", "share_of_atoms": 0.318, "formation_energy_eV_per_atom": -0.767, "structure_is_from": "Alexandria"}], "energy_above_that_mixture_meV_per_atom": 43}, "measured": ["Measured on Ca3Ir4Ge4 (I-43m): Sommerfeld coefficient 2.27 mJ/(K² mol of atoms) (roughly, at low temperatures, from the heat capacity, on a polycrystal).", "Measured on Ca3Ir4Ge4 (I-43m): band gap 0 eV (metallic, no gap).", "Measured on Ca3Ir4Ge4 (I-43m): band gap 0 eV (a metal, no gap)."], "structure": {"cell": {"a": 4.099, "b": 4.191, "c": 25.069}, "sites": [["Ca", "2a", 0, 0, 0], ["Ca", "4j", 0.5, 0, 0.146], ["Ir", "4i", 0, 0, 0.2494], ["Ir", "4j", 0.5, 0, 0.4006], ["Ge", "4i", 0, 0, 0.4493], ["Ge", "4j", 0.5, 0, 0.3033]], "relaxed_in": "r²SCAN", "before_relaxation": {"source": "a calculated one from the Alexandria database", "space_group": "Immm", "cell": {"a": 4.132, "b": 4.211, "c": 25.347}, "sites": [["Ca", "2a", 0, 0, 0], ["Ca", "4j", 0.5, 0, 0.1459], ["Ir", "4i", 0, 0, 0.2494], ["Ir", "4j", 0.5, 0, 0.4006], ["Ge", "4i", 0, 0, 0.4496], ["Ge", "4j", 0.5, 0, 0.3036]]}}, "notes_on_the_results": {"notes": ["The crystal lies 44 meV per atom above another structure of this formula, one from the Materials Project in space group I-43m. That structure has a formation energy of −0.747 eV per atom and 19.8 Å³ per atom, and is listed with 11 atoms in its primitive cell. On its own mesh of k-points, that structure's gap is zero in r²SCAN. The Materials Project or the COD lists a sample in that space group.", "No lower state came from starting with parallel or opposed spins."]}, "run_times": {"relaxation_and_ground_state": ["The learned potential PET-MAD, first guess at the structure, which DFT may not use (11 atoms): 11 s on 4 vCPUs (AMD EPYC).", "Our DFT code, r²SCAN single point, 8 runs (11 atoms): from 13 s (200 k-points, light settings) to 44 s (392 k-points) on 4 vCPUs (Intel Xeon), summing to 4.0 min.", "Our DFT code, r²SCAN single point, 4 runs (22 atoms, spin-polarised, light settings): from 15 s to 54 s (both of those: 100 k-points) on 16 vCPUs, summing to 2.3 min.", "Our DFT code, r²SCAN relaxation, 2 runs (11 atoms, 5 steps): 10 s (200 k-points) and 11 s (392 k-points) on 16 vCPUs (AMD EPYC).", "Our DFT code, r²SCAN single point with band energies (11 atoms, 200 k-points, bands at 174 k-points): 13 s on 16 vCPUs (AMD EPYC).", "Our DFT code, r²SCAN single point with density of states (11 atoms, 147 k-points, 1,176-point k-mesh for the density of states): 9 s on 16 vCPUs (AMD EPYC).", "Our DFT code, r²SCAN+SOC single point with density of states (11 atoms, 147 k-points, 1,176-point k-mesh for the density of states): 29 s on 16 vCPUs (AMD EPYC).", "Together these used 73 vCPU-minutes."]}}